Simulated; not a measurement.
{"formula": "K2LaBiO4", "space_group": "P2/m", "property": "spin–orbit splittings at the band edges", "method": {"name": "r²SCAN with spin–orbit coupling", "program": "dft", "known_error": "In our tests on 11 semiconductors with no atom heavier than tellurium, r²SCAN's split-off energies were typically 5% under the measured ones (in Carrier and Wei, arXiv:cond-mat/0403409), while its gaps are usually too narrow, and its spin splittings have had only one test against measurement (Sakano et al., arXiv:1205.3005)."}, "notes": ["The bands, and so the gap, were made self-consistent with spin–orbit coupling, with no atom moved.", "The crystal has an inversion, which with time reversal keeps every level twofold, so no band's spins are split.", "Coordinates of k are in the reciprocal axes of the conventional cell.", "The remaining notes are on the crystal's structure and ground state.", "With spin–orbit coupling a gap in r²SCAN is usually too narrow, so it needn't be nearer the real one than the gap without."], "structure": {"cell": {"a": 6.297, "b": 3.659, "c": 6.573, "beta": 108.6}, "sites": [["K", "1a", 0, 0, 0], ["K", "1e", 0.5, 0.5, 0], ["La", "1f", 0, 0.5, 0.5], ["Bi", "1g", 0.5, 0, 0.5], ["O", "2m", 0.2335, 0, 0.6963], ["O", "2n", 0.2665, 0.5, 0.2989]], "relaxed_in": "r²SCAN", "starting_structure": "a calculated one from the Alexandria database"}, "values": {"r²SCAN_gap_without_the_coupling_eV": 2.31, "r²SCAN_gap_with_the_coupling_eV": 1.92, "valence_top_at": "zone-boundary point k = (0, 0.5, 0.5)", "conduction_bottom_at": "zone-boundary point k = (0.5, 0, 0)", "valence_spin_splitting_meV": 0, "valence_spin_splitting_coefficient_α_eV_Å": 0, "conduction_spin_splitting_meV": 0, "conduction_spin_splitting_coefficient_α_eV_Å": 0}, "ground_state": {"method": "r²SCAN", "program": "dft", "energy_above_hull_meV_per_atom": 57, "magnetic_order": "none"}, "notes_on_the_results": {"notes": ["Without the coupling, neither edge is a threefold level that lies clear of the other bands, so no split-off energy is given.", "The remaining notes are on the crystal's structure and ground state.", "Without spin–orbit coupling, a wide gap in r²SCAN of an oxide of Bi is typically within about 10% of the measured edge of absorption."]}, "run_times": {"this_property": ["r²SCAN+SOC single point with band energies (8 atoms, 60 k-points, with a search for the band edges over many further k-points): 4 s on 16 vCPUs (AMD EPYC)."]}}